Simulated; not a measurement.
{"formula": "Mn2TeO6", "space_group": "Pbcm", "property": "magnetic ground state among collinear orders", "method": {"name": "r²SCAN+U (U = 1.7 eV on Mn)", "program": "dft", "known_error": "On oxides and halides with a U in our tests, it told rightly whether a magnet has a net moment or is an antiferromagnet in 158 of 184, missed measured ordered moments by 0.3 μB on average, and gave an order to 10 of 11 that really have none. Its competing phases and elements may have used any of our builds. Put on one zero, their energies agreed within 0.13 meV per atom in nine of ten, but about one magnetic run in fifty ended in another state."}, "notes": ["The moments are spins alone, and a site's is that within a sphere whose radius is about 0.4 of its atom's shortest bond.", "A label such as Mn1 counts that element's sites, in the structure's order.", "The values with spin–orbit coupling rest on a further run, with no atom moved and the spins started along c. All the others leave it out.", "In our tests on oxides, the gap in r²SCAN with a U missed measured ones by 0.5 eV on average, and was about as often too wide as too narrow."], "caution": "Some of these results are doubtful; see the notes after them.", "values": {"magnetic_order": "ferromagnetic", "kind_of_order_is_decided_in_this_method": true, "net_moment_μB_per_formula_unit": 8.0, "magnetisation_T": 0.96, "site_moments_μB": {"Mn1": 3.39, "Mn2": 3.43, "Mn3": 3.43, "Mn4": 3.33, "O5": 0.03}, "with_spin_orbit": {"sizes_of_spin_moments_μB": {"Mn": {"from": 3.33, "to": 3.43}}, "net_spin_moment_μB_per_formula_unit": 8.0}, "without_it_on_the_same_k_points": {"sizes_of_spin_moments_μB": {"Mn": {"from": 3.33, "to": 3.43}}, "net_spin_moment_μB_per_formula_unit": 8.0}, "list_of_orders": [{"order": "parallel spins", "energy_meV_per_magnetic_atom": 0}, {"order": "spins opposed in all of the Mn1–Mn2 pairs at 3.03 Å, none of the Mn3–Mn4 pairs at 3.05 Å, none of the Mn2–Mn4 pairs at 3.55 Å, none of the Mn1–Mn3 pairs at 3.57 Å, none of the Mn1–Mn4 pairs at 3.61 Å and none of the Mn2–Mn4 pairs at 3.69 Å", "energy_meV_per_magnetic_atom": 7.1}, {"order": "spins opposed in none of the Mn1–Mn2 pairs at 3.03 Å, all of the Mn3–Mn4 pairs at 3.05 Å, none of the Mn2–Mn4 pairs at 3.55 Å, none of the Mn1–Mn3 pairs at 3.57 Å, none of the Mn1–Mn4 pairs at 3.61 Å and none of the Mn2–Mn4 pairs at 3.69 Å", "energy_meV_per_magnetic_atom": 9.4}]}, "structure": {"cell": {"a": 9.174, "b": 13.084, "c": 6.486}, "sites": [["Mn", "4d", 0.1509, 0.126, 0.25], ["Mn", "4d", 0.1793, 0.6237, 0.25], ["Mn", "4d", 0.3316, 0.3679, 0.25], ["Mn", "4d", 0.3365, 0.8829, 0.25], ["Te", "4d", 0.0086, 0.8748, 0.25], ["Te", "4d", 0.491, 0.1263, 0.25], ["O", "4d", 0.1419, 0.2709, 0.25], ["O", "4d", 0.1618, 0.4598, 0.25], ["O", "4d", 0.1597, 0.9796, 0.25], ["O", "4d", 0.1783, 0.7878, 0.25], ["O", "4d", 0.4915, 0.9783, 0.25], ["O", "4d", 0.496, 0.2749, 0.25], ["O", "8e", 0.0181, 0.6239, 0.0491], ["O", "8e", 0.3344, 0.1289, 0.0529], ["O", "8e", 0.3437, 0.6232, 0.0617]], "relaxed_in": "r²SCAN+U (U = 1.7 eV on Mn)", "starting_structure": "a calculated one from the Open Quantum Materials Database"}, "ground_state": {"method": "r²SCAN+U", "program": "dft", "energy_above_hull_meV_per_atom": 0}, "notes_on_the_results": {"notes": ["By their coarse meshes of k-points, the list's energies can be several meV off.", "This is the lowest state found from 46 collinear starts. The list's distances and energies, per Mn, are from rougher runs with fewer k-points, on the structure relaxed from parallel spins. With the two compared states relaxed and with the full k-points, the best other state of short period (spins opposed in none of the Mn1–Mn2 pairs at 3.03 Å, none of Mn3–Mn4 at 3.05 Å, none of Mn2–Mn4 at 3.55 Å, all of Mn1–Mn3 at 3.57 Å, all of Mn1–Mn4 at 3.61 Å and all of Mn2–Mn4 at 3.69 Å) lies 13.3 meV per Mn higher. An order that turns over less often, as with two layers up and two down, or unevenly, as with one spin in four, lies closer to parallel spins, at +6.1 meV per Mn with the full k-points, but isn't counted as the best other state. At least one more order whose period is longer than the shortest in its direction lies closer too, and isn't counted either. The gap depends on the magnetic order: on the k-points of the final runs in r²SCAN+U, an order with opposed spins at +13.3 meV per Mn has a gap about 0.3 eV wider than the given order's. The list leaves out further states, from +10.5 up.", "The electrons with a U may settle in several states, and this is the lowest that a search found in this cell."]}}